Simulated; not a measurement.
{"step": "SiHCl3* → SiHCl2* + Cl*", "covered_by": "F*, 20 in the cell, or 14.8 a nm²", "face": "Mo₃Si(110)", "about": "Part of a network of reactions for the thermal atomic layer deposition of Mo3Si on itself. The slab was cut from the crystal at rev-vdW-DF2's lattice (a = 4.891 Å), and is 6.7 Å thick, with its lowest 44% of atoms held and Si outermost. In rev-vdW-DF2 it had the lowest surface energy of 15 endings of 5 low-index faces that aren't polar, each in its smallest cell, at chemical potentials midway between those of the film's equilibria with its two neighbouring solids. In rev-vdW-DF2's tests of this slab with Cl, CO and an adatom, a finer k-mesh than the energies' moved an energy of adsorption by up to 0.008 eV (0.5%), a wider cell (where the site was the same) by 0.005 eV (0.3%), and more held layers by 0.05 eV (3.1%), where the percentages are of those energies' mean size.", "method": "Plane-wave PAW DFT in our DFT code. rev-vdW-DF2 made the structures and vibrations, from starts that learned potentials proposed, and r²SCAN+rVV10, optB88-vdW and RPBE are single points on those structures. optB88-vdW is close kin to rev-vdW-DF2, so their agreement shows little. RPBE has no dispersion, so it binds large fragments too weakly, to the slab and to each other. A star marks what is adsorbed. Energies are electronic, with no zero-point energy unless they say so. PET-MAD ran with D3 dispersion. The slab is Mo48Si24, with its lowest 32 atoms held, in a cell of 1.35 nm² by 27.5 Å, with a dipole correction. Its k-mesh is 2×2 shifted for structures and 3×3 shifted for energies, which are extrapolated from a Gaussian smearing of 0.2 eV. Each energy had a search for lower electronic states. rev-vdW-DF2's also tested for a magnet, and the other methods have spin only where it found one. In a bond or a structure the slab's atoms are marked (s) and the layer's (l), and z is from the slab's highest atom under the layer alone. Atoms count as bonded within 1.22 times the sum of their covalent radii plus 0.1 Å, and hollows of different stacking aren't told apart. Wavenumbers are with the slab held still, so by the reduced mass the stretch of a bond to one of its atoms is too low, by up to about half where that atom is much the lighter. The layer is held still too, so the stretch of a heavy atom's bond to one of its light atoms can be several times too low. The layer's copies are spectators, and whatever the equation names is added to them. Every structure has that same count, which stay whole on the slab but are arranged anew, and its energy is taken against the layer alone, as its own search arranged it, which needn't be the lowest way. What is added can squeeze the spectators into the rest of a small cell, which can cost more than on a wide face at this coverage. Only a metal atom that is added, bare or in a complex, may bond to spectators, and not if one of its ligands is their like. Any other bond to one counts as another species, and so as another step. Whether such a layer would form, or last at a process's temperature, isn't tested here. Each reactant and product is at its lowest found, in a cell of its own with the whole layer. But SiHCl3* was sought by landing the free molecule, so a lower form may lie behind a barrier. A path may pass through such a form, and the values still count from the given one.", "the_layer_alone_in_rev-vdW-DF2": {"copies_by_their_bonds": {"F to 1 Mo and 1 Si": 13, "F to 1 Si": 7}, "it_rebuilds_the_face": "It moves atoms of the slab by up to about 1.2 Å."}, "search": "The learned potential PET-MAD began 18 scans and 40 guesses with the bonds half made, tried tops in 128 further arrangements of the spectators, and refined the lowest. DFT tried 2 of its lowest paths, and a lower one may exist. Moves between sites, of the spectators too, are taken to be faster than the step.", "known_errors": ["Against 15 barriers of small molecules on Ru, Rh, Ir and NiAl, derived from measurements (three are those of functionals that match molecular beams, one of them RPBE), the mean absolute error was 0.41 eV (46% of the mean size) in rev-vdW-DF2, 0.50 (55%) in r²SCAN+rVV10, 0.35 (39%) in optB88-vdW and 0.16 (18%) in RPBE. On average rev-vdW-DF2 put the 7 from the gas 0.56 eV (77%) too low, the 5 splittings on the surface 0.29 eV (31%) too low and the 3 recombinations 0.28 eV (22%) too high. In rev-vdW-DF2, 29 differences between them of over 0.2 eV (0.87 on average) were 58% off, and 86% had the right sign. So rev-vdW-DF2 missed our pass mark (0.2 eV and 25%, with differences under 50% off and 85% right in sign). RPBE met it. Trends between faces are barely tested. No measured case had a halogen, a precursor or a large ligand, or was on Mo or a silicide.", "That check is of clean faces. Among spectators only two values were checked, water's binding among O on Ru and CO's barrier to burning among O on Rh (with 0.44 of a layer, against the measured 0.5), and the mean absolute error was 0.18 eV (20% of the mean size) in rev-vdW-DF2, 0.33 (37%) in r²SCAN+rVV10, 0.18 (21%) in optB88-vdW and 0.27 (30%) in RPBE. These are too few for a pass.", "A lower arrangement may exist. A fragment that is no step's reactant has seldom had such a start.", "Of 161 random states and tops on covered faces, a search twice as long from another seed found one lower by over 0.1 eV for 29 (18%), by 1.12 eV at most, and only a higher one for 25. It found one for 1 of the 2 that had none.", "In 14 random cases with no spin in the narrower cells, VASP's r²SCAN+rVV10 gave the saddles' heights over their two ends within 0.008 eV of this program's on average (1.0% of their mean size), and 0.04 eV at worst."], "outcome": "The top is a saddle that was converged on DFT's forces, with a negative curvature along its mode. DFT relaxations from its two sides gave the structures before and after it. Those could stop at 0.05 eV/Å, so either may be a shelf and no true minimum.", "top_above_the_reactants_eV": {"covered": {"r²SCAN+rVV10": 3.35, "optB88-vdW": 3.7, "RPBE": 4.98}, "clean": {"rev-vdW-DF2": 0.01, "r²SCAN+rVV10": 0.0, "optB88-vdW": 0.02, "RPBE": 0.08}}, "top_above_the_free_molecule_eV": {"covered": {"r²SCAN+rVV10": 3.0, "optB88-vdW": 3.24, "RPBE": 5.16, "signs": "agree"}, "clean": {"rev-vdW-DF2": -0.48, "r²SCAN+rVV10": -0.51, "optB88-vdW": -0.54, "RPBE": 0.29}}, "top_above_the_products_eV": {"covered": {"r²SCAN+rVV10": 3.62, "optB88-vdW": 3.77, "RPBE": 3.41}, "clean": {"rev-vdW-DF2": 1.02, "r²SCAN+rVV10": 0.93, "optB88-vdW": 0.92, "RPBE": 0.84}}, "reaction_energy_eV": {"covered": {"rev-vdW-DF2": -0.01, "r²SCAN+rVV10": -0.27, "optB88-vdW": -0.07, "RPBE": 1.57, "range": "1.84 eV, 383% of their mean size (0.26 eV without RPBE)", "signs": "differ, but only by RPBE's"}, "clean": {"rev-vdW-DF2": -1.01, "r²SCAN+rVV10": -0.93, "optB88-vdW": -0.89, "RPBE": -0.76}}, "rates": {"about": "By transition-state theory, at kT/h over the highest in free energy of the top and the two sides, with no tunnelling, diffusion or count of equivalent paths. Where two fragments meet, a constant is per site, and is to be multiplied by both coverages. The adsorbate's atoms vibrate harmonically on a rigid slab, with imaginary modes and those under 50 cm⁻¹ raised to that, which understates the entropy of what is loosely bound. They leave out the layer's own vibrations and the entropy of its arrangements.", "°C": [200, 300, 400], "forward": {"rev-vdW-DF2_zero_point_change_to_the_top_eV": -0.01, "rev-vdW-DF2_prefactor_over_the_top_at_300_°C_per_s": "1.7e+11", "log10_rate_constant_per_s": {"rev-vdW-DF2": [-25.6, -19.2, -14.7], "r²SCAN+rVV10": [-24.3, -18.1, -13.7], "optB88-vdW": [-28.1, -21.2, -16.4], "RPBE": [-41.7, -32.5, -26.0], "range": [17.4, 14.4, 12.3], "range_without_RPBE": [3.8, 3.1, 2.7]}}, "backward": {"rev-vdW-DF2_zero_point_change_to_the_top_eV": -0.01, "rev-vdW-DF2_prefactor_over_the_top_at_300_°C_per_s": "1.3e+13", "log10_rate_constant_per_s": {"rev-vdW-DF2": [-23.8, -17.4, -12.8], "r²SCAN+rVV10": [-25.4, -18.6, -13.9], "optB88-vdW": [-27.0, -20.0, -15.0], "RPBE": [-23.1, -16.7, -12.3], "range": [3.9, 3.3, 2.7], "range_without_RPBE": [3.2, 2.6, 2.2]}}, "from_the_gas": {"about": "Of an ideal gas that is trapped at every collision, and then either leaves or takes this step, on 15 sites a nm². It assumes a free way to where the path begins, which may be a ready hole in the layer, so the real chance may be orders of magnitude lower.", "collisions_per_site_and_s_at_10_Pa": [6900.0, 6300.0, 5800.0], "log10_chance_per_collision_if_the_way_in_is_free": {"rev-vdW-DF2": [-38.9, -32.8, -28.5], "r²SCAN+rVV10": [-37.1, -31.4, -27.3], "optB88-vdW": [-39.7, -33.5, -29.1], "RPBE": [-60.2, -50.4, -43.5], "range": [23.1, 19.0, 16.2], "range_without_RPBE": [2.6, 2.1, 1.8]}}}, "in_rev-vdW-DF2": {"apart": {"SiHCl3*": "it lies clear of the slab", "Cl*": "Cl to 2 Mo", "SiHCl2*": "Si to 1 Si; Cl to 1 Mo"}, "along_the_path": {"before": {"eV_against_the_top_on_the_structures_mesh": -1.98, "parting_Cl1–Si2_Å": 2.05, "bonded": "it lies clear of the slab"}, "top": {"eV_against_the_top_on_the_structures_mesh": 0.0, "parting_Cl1–Si2_Å": 2.44, "bonded": "Cl to 1 Mo"}, "after": {"eV_against_the_top_on_the_structures_mesh": -1.24, "parting_Cl1–Si2_Å": 3.53, "bonded": "Cl to 2 Mo; Si to 1 Si"}}, "at_the_top": {"bonds_to_the_slab_Å": {"Cl1–Mo(s)": [2.46]}, "own_bonds_Å": {"Cl1–Si2": 2.44, "Si2–H3": 1.48, "Si2–Cl4": 2.08, "Si2–Cl5": 2.05}, "bader_charge_e": -0.14, "bader_charges_e": {"Cl1": -0.53, "Si2": 2.33, "H3": -0.57, "Cl4": -0.68, "Cl5": -0.69}, "work_function_eV": {"the_layer_alone": 6.29, "with_it": 5.97}, "wavenumbers_cm-1": "57i 59 68 79 87 156 184 201 232 257 474 528 705 823 2218", "to_the_nearest_spectators_Å": ["Cl1–F(l) 2.77", "Cl1–F(l) 2.77", "Si2–F(l) 2.80"], "structure_Å": "Cl1 0.00 0.00 1.12; Si2 -1.83 -1.34 2.01; H3 -2.48 -0.07 2.40; Cl4 -3.32 -2.78 2.12; Cl5 -0.52 -2.01 3.44; Mo(s) 0.37 -0.06 -1.31; F(l) 2.35 0.43 -0.28; F(l) 1.92 -1.80 0.27; F(l) -0.28 -3.07 0.47"}}, "notes": ["SiHCl3* is bound differently on the clean face (H to 1 Mo), so the two faces' values are of unlike states.", "On the clean face, the reactants are still whole on both sides of the saddle, so it only changes how they're bound.", "In RPBE the reactant lies above the free molecule at this structure, so barriers and rates from that state mean little there."], "notes_on_the_results": {"doubts": ["SiHCl3*, with the layer, moves an atom of the slab by about 1.17 Å, so it doesn't simply lie on the face as that was cut.", "Cl*, with the layer, moves an atom of the slab by about 1.22 Å, so it doesn't simply lie on the face as that was cut.", "SiHCl2*, with the layer, moves an atom of the slab by about 1.19 Å, so it doesn't simply lie on the face as that was cut.", "The top, with the layer, moves an atom of the slab by about 1.04 Å, so it doesn't simply lie on the face as that was cut."]}, "run_times": ["a search for a fragment's layers with the learned potential PET-MAD (104 atoms): 5,550 s on 16 vCPUs (AMD EPYC).", "anneals by molecular dynamics, and relaxations with a learned potential, and not DFT (92 atoms): 136 s on one shared H100.", "relaxations with a learned potential, and not DFT (92 atoms): 2 s on one shared H100.", "rev-vdW-DF2 relaxation of a slab in our DFT code, 5 runs (92 atoms): 102 to 896 s each on 16 vCPUs (AMD EPYC, Intel Xeon).", "rev-vdW-DF2 single point on a slab in our DFT code, with a search for lower electronic states, 4 runs (92 to 97 atoms): 38 to 972 s each on 16 vCPUs (AMD EPYC, Intel Xeon).", "a search for a fragment's poses with the learned potential PET-MAD (77 atoms): 608 s on 16 vCPUs (AMD EPYC).", "a search for a step's saddles with the learned potential PET-MAD, 2 runs (77 to 97 atoms): 1,051 to 1,878 s each on 16 vCPUs (AMD EPYC, Intel Xeon).", "a search for a fragment's poses among spectators with the learned potential PET-MAD (97 atoms): 1,055 s on 16 vCPUs (Intel Xeon).", "rev-vdW-DF2 search for a saddle and its ends in our DFT code, with the learned potential PET-MAD choosing the steps (97 atoms): 1,300 s on 16 vCPUs (AMD EPYC).", "r²SCAN+rVV10 single point on a slab in our DFT code, with a search for lower electronic states, 2 runs (92 to 97 atoms): 261 to 981 s each on 16 vCPUs (Intel Xeon).", "optB88-vdW single point on a slab in our DFT code, with a search for lower electronic states, 2 runs (92 to 97 atoms): 91 to 175 s each on 16 vCPUs (AMD EPYC, Intel Xeon).", "RPBE single point on a slab in our DFT code, with a search for lower electronic states, 2 runs (92 to 97 atoms): 59 to 80 s each on 16 vCPUs (AMD EPYC, Intel Xeon).", "rev-vdW-DF2 force constants of an adsorbate by finite differences in our DFT code (97 atoms): 1,130 s on 16 vCPUs (Intel Xeon)."]}